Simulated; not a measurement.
{"formula": "BaFe2As2", "space_group": "I4/mmm", "property": "relaxed structure and formation energy", "method": {"name": "r²SCAN", "program": "dft", "known_error": "On magnetic metals in our tests, it missed measured formation enthalpies by 0.08 eV per atom and volumes by 2% on average. Its competing phases and elements may have used any of our builds. Put on one zero, their energies agreed within 0.13 meV per atom in nine of ten, but about one magnetic run in fifty ended in another state."}, "notes": ["A learned potential took the relaxation's first steps, and DFT finished it. No distortion of lower symmetry was looked for, except any that an order of spins or orbitals brings, so the crystal may be unstable against one.", "In our tests the cohesive energies of 22 transition metals missed by 0.4 eV per atom on average, and a compound carries its elements' errors in proportion.", "The states at the Fermi level are averaged over about 0.1 eV.", "The formation energy is relative to bcc Ba, ferromagnetic bcc Fe and black As (not its usual form).", "Our list of phases has no other structure of this formula, so none was compared.", "r²SCAN puts the magnetic metals Cr, Fe and Co too low in energy beside many of their compounds, so one that has been made can seem unstable, most of all where that element is among its competing phases. In our tests, the formation energies of CoSb, Co₂P, Zr₂Co, HfCo₂, FeGe, FeSi and Cr₃Si lay about 0.1 to 0.2 eV per atom above measured ones, but those of Pt's alloys with Cr or Fe (CrPt₃, FePt, FePt₃ and Fe₃Pt) lay about as far below.", "In square sheets of Fe in tetrahedra, r²SCAN gives moments that are too large, and often a gap. Real crystals with such sheets are mostly metals, with smaller moments or, as in FeSe and LiFeAs, no magnetic order.", "r²SCAN can give a metal moments that are too large, or that the real one lacks, and can choose the wrong order."], "caution": "Some of these results are doubtful; see the notes after them.", "structure": {"cell": {"a": 4.039, "c": 13.194}, "sites": [["Ba", "2a", 0, 0, 0], ["Fe", "4d", 0, 0.5, 0.25], ["As", "4e", 0, 0, 0.3546]], "relaxed_in": "r²SCAN", "before_relaxation": {"source": "a measured one from the Crystallography Open Database", "space_group": "I4/mmm", "cell": {"a": 3.961, "c": 13.02}, "sites": [["Ba", "2a", 0, 0, 0], ["Fe", "4d", 0, 0.5, 0.25], ["As", "4e", 0, 0, 0.3542]]}}, "values": {"formation_energy_eV_per_atom": -0.684, "energy_above_hull_meV_per_atom": 0, "cohesive_energy_eV_per_atom": 4.11, "band_gap_eV": 0.0, "states_at_fermi_level_per_eV_per_atom": 0.09, "unenhanced_sommerfeld_coefficient_mJ_per_K2_per_mol_of_atoms": 0.2, "density_g_per_cm3": 6.15, "volume_Å3_per_atom": 21.52, "magnetic_order": "antiferromagnetic", "kind_of_order_is_decided_in_this_method": true, "net_moment_μB_per_formula_unit": 0.0, "dimensions_of_bonding": 3, "is_polar": false, "nearest_neighbours_Å": {"Fe–As": 2.45, "Ba–As": 3.44}, "neighbours": {"Ba": "8 As at 3.44 Å [BaAs₈ cube]", "Fe": "4 As at 2.45 Å and 4 Fe at 2.86 Å [FeAs₄ tetrahedron]", "As": "4 Fe at 2.45 Å and 4 Ba at 3.44 Å"}, "shortest_distances_of_other_pairs_Å": {"Ba–Fe": 3.87}, "lowest_mixture_of_other_formulas": [{"formula": "BaFe3As3", "space_group": "P2_1/m", "share_of_atoms": 0.505, "formation_energy_eV_per_atom": -0.475, "structure_is_from": "Alexandria"}, {"formula": "Ba3As4", "space_group": "Fdd2", "share_of_atoms": 0.298, "formation_energy_eV_per_atom": -1.203, "structure_is_by_analogy": true}, {"formula": "Fe14As", "space_group": "P-1", "share_of_atoms": 0.197, "formation_energy_eV_per_atom": -0.029, "structure_is_from": "our own calculations"}], "energy_above_that_mixture_meV_per_atom": -80}, "measured": ["Measured at 293 K: a = 3.961 Å and c = 13.020 Å (Zaikina et al., Journal of the American Chemical Society, 2014; COD 4123005). The relaxed volume is 5.4% larger. In the measured cell, the relaxed fractional coordinates put every atom within 0.01 Å of its measured place.", "The measured magnetic order is antiferromagnetic, in stripes within each layer, alternating along c, at 5 K, by neutron diffraction, on a powder (Huang et al., arXiv:0806.2776, 2008).", "The measured ordered moment of its Fe atoms is 0.87 μB, in the orthorhombic phase that forms on cooling, at 5 K, by neutron diffraction, on a powder (Huang et al., arXiv:0806.2776, 2008).", "The measured Néel temperature is 136 K, by neutron diffraction, on a single crystal (Wilson et al., arXiv:0903.2430, 2009).", "The measured direction of the moments is in the basal plane, along the orthorhombic phase's longer in-plane axis, at 5 K, by neutron diffraction, on a powder (Huang et al., arXiv:0806.2776, 2008).", "The measured top of the magnon band is about 200 meV, in the low-temperature orthorhombic phase, at 7 K, by inelastic neutron scattering, on coaligned single crystals (Harriger et al., arXiv:1011.3771, 2010).", "The measured bulk modulus is 65.7 GPa, at 300 K, by x-ray diffraction under pressure, on a powder (Mittal et al., arXiv:1007.2320, 2010).", "The measured slope of the bulk modulus with pressure is 3.9, at 300 K, by high-pressure x-ray diffraction, on a powder (Mittal et al., arXiv:1007.2320, 2010).", "The measured Debye temperature is 297 K, in the antiferromagnetic phase, from the low-temperature heat capacity, on a single crystal (Pramanik et al., arXiv:1106.5471, 2011).", "The measured pressure of the first change of structure is 26 GPa, to a collapsed tetragonal phase, at 300 K, by high-pressure x-ray diffraction, on a powder (Mittal et al., arXiv:1007.2320, 2010).", "The measured highest Raman-active phonon that isn't an LO mode is 268 cm⁻¹, at 140 K, by Raman scattering, on a single crystal (Baum et al., arXiv:1806.04989, 2018).", "The measured resistivity is 910 μΩ cm, along c, the lowest of five crystals that differ fivefold, at room temperature, by two-probe measurement (Tanatar et al., arXiv:0903.0820, 2009).", "The measured resistivity is 260 ± 55 μΩ cm, in the basal plane, at room temperature, by four-probe measurement, on a single crystal (Tanatar et al., arXiv:0903.0820, 2009).", "The measured plasma energy is 1.58 eV, in the basal plane, at 300 K, from a Drude-Lorentz fit of reflectivity, on a single crystal (Drechsler et al., arXiv:0904.0827, 2009).", "The measured hyperfine field of its Fe atoms is 5.47 T, in the low-temperature orthorhombic phase, at 4.2 K, by Mössbauer spectroscopy, on a powder (Rotter et al., arXiv:0805.4021, 2008).", "The measured hyperfine field of its As atoms is 1.5 T, in the orthorhombic phase with stripe-type order, by nuclear magnetic resonance, on a single crystal (Kitagawa et al., arXiv:0807.4613, 2008).", "The measured isomer shift of its Fe atoms is 0.43 mm/s, against α-iron, at 300 K, by Mössbauer spectroscopy, on a powder (Komędera et al., arXiv:2007.08858, 2020).", "A real order can be non-collinear, or repeat over a longer distance than any of the few arrangements that are calculated.", "An ordered moment that is measured by neutrons includes the orbital part, and in an antiferromagnet is lowered by zero-point fluctuations of the spins, while a calculated one is the spin within a sphere.", "Measured: Sommerfeld coefficient 1.02 mJ/(K²·mol of atoms).", "Measured on BaFe2As2 (phase not stated): band gap 0 eV (a metal, no gap).", "Measured: volume 20.43 Å³/atom (293 K, diffraction)."], "notes_on_the_results": {"notes": ["The hull is built from a list of measured and predicted phases of these elements, in the same method. Most of those were relaxed by a learned potential and then loosely by DFT, which in a few left the potential's cell as it was. Where a further search of such a phase's structure and magnetic order ended lower and lowers the hull, that result counts.", "Its volume ends 5% larger than in the measured structure from which it began, which is beyond the usual error.", "Through its 8 As, Ba shares faces with 4 Ba, edges with 4 Ba and 8 Fe, and corners with 16 Fe. Through its 4 As, Fe shares edges with 4 Ba and 4 Fe, and corners with 8 Ba and 4 Fe (Fe–As–Fe 111°).", "The relaxed crystal is itself among the listed phases, one from the Materials Project, and the Materials Project or the COD lists a sample in its space group.", "In its magnetic order, a distortion strains the crystal by up to 2.2%, which is averaged out in the structure that is given.", "It has no gap, as the valence and conduction bands overlap, by at least 0.23 eV."]}, "run_times": {"relaxation_and_ground_state": ["r²SCAN single point, 13 runs: from 5 s (5 atoms, 400 k-points, light settings) to 24 s (5 atoms, 972 k-points, spin-polarised) on 4 vCPUs (AMD EPYC), summing to 2.8 min.", "r²SCAN single point, 5 runs (spin-polarised): from 7 s (10 atoms, 288 k-points, light settings) to 30 s (20 atoms, 256 k-points) on 16 vCPUs (AMD EPYC), summing to 79 s.", "r²SCAN relaxation, 4 runs (5 atoms, 400 k-points): from 5 s (2 steps) to 23 s (spin-polarised, 9 steps) on 4 vCPUs (AMD EPYC), summing to 49 s.", "r²SCAN relaxation, 2 runs (spin-polarised, 6 steps): 10 s (10 atoms, 200 k-points) and 27 s (20 atoms, 100 k-points) on 16 vCPUs (AMD EPYC).", "r²SCAN single point with band energies, 3 runs (10 atoms, 512 k-points, spin-polarised): from 10 s (bands at 12 k-points) to 34 s (bands at 582 k-points) on 16 vCPUs (AMD EPYC), summing to 75 s.", "Together these used 65 vCPU-minutes."]}}